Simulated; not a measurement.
{"formula": "VTe2", "space_group": "C2/m", "property": "lattice thermal conductivity", "of": {"temperature_K": 300}, "method": {"name": "harmonic phonons by finite displacements in r²SCAN+rVV10", "program": "Our DFT code for the forces and phonopy 4.13 for the interpolation, with our own scripts for the force constants and sums", "known_error": "In our tests of r²SCAN, 11 of 136 crystals with a measured structure had an imaginary mode, and in 7 crystals whose lowest mode was at 20i to 73i cm⁻¹, VASP's lay within 9 cm⁻¹ of it."}, "notes": ["The electrons are smeared by 0.15 eV, which weakens any anomaly that comes from the Fermi surface.", "The k-points can move a metal's low modes far: in our tests a denser mesh raised one by half in one metal, and made a large imaginary one real in another.", "Wavevectors q are in the reciprocal axes of the conventional cell.", "The values leave out spin–orbit coupling.", "The remaining notes are on the crystal's structure and ground state.", "A real form can lie above another if it is made at high pressure or temperature. DFT can also misrank two forms, as r²SCAN puts rutile above anatase, and hcp Co above bcc.", "r²SCAN+rVV10 can give a metal moments that are too large, or that the real one lacks, and can choose the wrong order.", "r²SCAN's large moments on V made several metals' volumes over 5% too large in our tests."], "caution": "Some of these results are doubtful; see the notes after them.", "values": {"conductivity_W_per_m_K": null}, "structure": {"cell": {"a": 14.315, "b": 3.788, "c": 9.068, "beta": 108.31}, "sites": [["V", "2a", 0, 0, 0], ["V", "4i", 0.3516, 0, 0.6945], ["Te", "4i", 0.0158, 0, 0.3064], ["Te", "4i", 0.2957, 0, 0.3734], ["Te", "4i", 0.3583, 0, 0.9842]], "relaxed_in": "r²SCAN+rVV10", "starting_structure": "a calculated one from the Materials Project"}, "ground_state": {"method": "r²SCAN+rVV10", "program": "our DFT code", "energy_above_hull_meV_per_atom": 93, "magnetic_order": "ferromagnetic", "kind_of_order_is_decided_in_this_method": false}, "notes_on_the_results": {"notes": ["No conductivity was calculated, since the Boltzmann equation needs every phonon to be real.", "The imaginary modes weren't calculated again with more k-points, although too few can make one where the bands are steep.", "There are imaginary modes at 2 of the 6 wavevectors that were calculated. The lowest calculated mode is 97i cm⁻¹ at q = (1/2, 1/2, 1/2). It has 54% of its kinetic energy on Te and 46% on V. V moves furthest. So in r²SCAN the crystal would distort at 0 K, but that functional can invent such a mode in a magnetic metal. In our test it gave a stable ferromagnet (hcp Co) a mode of about 250i cm⁻¹ in two codes, where PBEsol has a real one at 266 cm⁻¹.", "The remaining notes are on the crystal's structure and ground state.", "The crystal lies 93 meV per atom above another structure of this formula, one built by analogy with a form of MnTe₂, in space group Pa-3.", "The magnetic order is undecided, since the lowest states are too close to rank with confidence."]}, "run_times": {"this_property": ["Our DFT code, r²SCAN+rVV10 single point, 81 runs (spin-polarised): from 23 s (9 atoms, 288 k-points) to 2.9 min (18 atoms, 144 k-points) on 16 vCPUs (AMD EPYC), summing to 2.5 h.", "phonopy, phonon spectrum and thermal properties from given force constants (9 atoms): 2 s on 4 vCPUs (AMD EPYC).", "phonopy, phonon density of states from given force constants (9 atoms): 2 s on 4 vCPUs (AMD EPYC).", "Together these used 40 vCPU-hours."]}}